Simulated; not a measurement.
{"material": "amorphous Hf₀.₇B₀.₃O₁.₈₅ on monolayer WSe₂", "family": "amorphous insulators on monolayer channels", "design": {"channel": "WSe2", "host": "Hf", "guest": "B", "share": 0.3, "nitrogen": 0}, "what": "one cell of amorphous Hf₀.₇B₀.₃O₁.₈₅", "formula": "Hf28B12O74", "method": "Quenched from the melt with the learned potential PET-MAD, which also gave the vibrations, and relaxed with its cell in r²SCAN (our DFT code). The gap with vibrations is from one snapshot, so its difference from the gap at rest is noisy. A gap is at Γ. It passes over one filled level for every 20 anions, and up to as many empty ones that are spread over fewer than ten atoms. The optical permittivity is from r²SCAN in VASP.", "check_against_measurements": {"summary": "This method failed its check, against 20 barriers for holes by photoemission on MoS₂ and WS₂ of one or more layers. A change of insulator was 1.31 eV off (root mean square), where 0.5 was allowed and predicting no change gives 1.28. The values were 1.0 eV off, and the worst, one each of TiO₂ and ZnO, 2.5 eV. Three changes of channel on silica were 0.95 eV off, against 0.57. Six conduction edges by internal photoemission were from 0.4 eV too low to 1.4 eV too high. These figures are from before hydrogen was tethered to the anions in the melt. The channel's gap, which the barrier for electrons subtracts, is unchecked, as are the density, the permittivity and the bonds.", "properties": {}}, "caveats": ["By our own rule, a cell is partly crystallised if its cations' strongest Bragg peak is over half a perfect crystal's. Glassy ones have 0.15 to 0.4 of it, and some lie between.", "The hybrid's gaps of these glasses can miss those of real films by about 2 eV either way. Silica's is 9.9 eV against a measured 8.9 (Afanas'ev and Stesmans, 2000)."], "quench_ps": 14.1, "partly_crystallised": false, "density_g_cm3": 6.843, "optical_permittivity_zz": 3.506, "gap_ev": {"r2scan": 4.916, "hse06": 6.029, "dielectric_dependent_pbe0": 7.139, "dielectric_dependent_pbe0_with_vibrations": 7.007}, "cations": {"B": {"anions_around": 2.833, "median_bond_angstrom": 1.366}, "Hf": {"anions_around": 6.107, "median_bond_angstrom": 2.091}}, "largest_force_left_ev_angstrom": 0.051, "structure_from_learned_potential": {"lattice_angstrom": [[11.516, 0.0, 0.0], [0.0, 11.516, 0.0], [0.0, 0.0, 11.516]], "sites_fractional": [["O", 0.9941, 0.4591, 0.4666], ["B", 0.8023, 0.6252, 0.3532], ["O", 0.0894, 0.5156, 0.2366], ["O", 0.3939, 0.3102, 0.7093], ["Hf", 0.3508, 0.0172, 0.1888], ["O", 0.8367, 0.5929, 0.6424], ["Hf", 0.0799, 0.5101, 0.8443], ["O", 0.9154, 0.578, 0.8624], ["Hf", 0.4069, 0.3267, 0.3583], ["O", 0.7069, 0.5533, 0.3549], ["O", 0.1466, 0.1935, 0.8736], ["Hf", 0.4432, 0.7565, 0.2819], ["O", 0.4431, 0.5709, 0.6783], ["Hf", 0.0665, 0.1281, 0.2936], ["O", 0.0918, 0.6292, 0.5348], ["O", 0.1465, 0.6306, 0.9485], ["Hf", 0.0314, 0.3024, 0.5776], ["Hf", 0.4442, 0.9724, 0.8813], ["O", 0.5651, 0.0427, 0.7668], ["Hf", 0.6745, 0.7828, 0.5022], ["O", 0.8857, 0.8142, 0.9257], ["O", 0.1025, 0.9117, 0.9885], ["O", 0.8164, 0.0253, 0.8076], ["O", 0.536, 0.6916, 0.4273], ["O", 0.6518, 0.4849, 0.0733], ["Hf", 0.7085, 0.2785, 0.4886], ["O", 0.2736, 0.8417, 0.5801], ["O", 0.9296, 0.04, 0.3433], ["Hf", 0.3197, 0.2706, 0.8772], ["O", 0.5035, 0.6087, 0.9228], ["O", 0.5423, 0.8326, 0.9161], ["Hf", 0.5528, 0.5324, 0.5146], ["O", 0.7572, 0.403, 0.858], ["O", 0.3227, 0.6489, 0.3311], ["O", 0.5827, 0.378, 0.394], ["O", 0.0463, 0.2484, 0.4109], ["O", 0.0223, 0.2687, 0.1935], ["B", 0.3697, 0.8906, 0.6259], ["Hf", 0.4631, 0.1525, 0.663], ["O", 0.6226, 0.8723, 0.3144], ["O", 0.402, 0.4421, 0.5037], ["Hf", 0.0373, 0.6915, 0.2369], ["Hf", 0.6273, 0.7154, 0.012], ["O", 0.4524, 0.3429, 0.9548], ["B", 0.9339, 0.0229, 0.464], ["B", 0.1111, 0.1346, 0.7718], ["Hf", 0.2682, 0.523, 0.2363], ["O", 0.6154, 0.9426, 0.5314], ["O", 0.6956, 0.867, 0.1084], ["O", 0.9014, 0.5887, 0.2983], ["O", 0.9985, 0.3998, 0.9694], ["B", 0.0874, 0.5127, 0.5156], ["O", 0.2891, 0.8774, 0.8818], ["O", 0.9481, 0.1182, 0.0092], ["Hf", 0.9495, 0.9857, 0.9045], ["B", 0.882, 0.7529, 0.0292], ["O", 0.2084, 0.0299, 0.3263], ["O", 0.6688, 0.4211, 0.5944], ["O", 0.0262, 0.7342, 0.7041], ["B", 0.1021, 0.6623, 0.6519], ["B", 0.6652, 0.8736, 0.2127], ["O", 0.1817, 0.5971, 0.7147], ["Hf", 0.4759, 0.4829, 0.0422], ["Hf", 0.8255, 0.4845, 0.9895], ["O", 0.2322, 0.4123, 0.8213], ["O", 0.5352, 0.679, 0.1539], ["O", 0.8455, 0.4187, 0.1549], ["O", 0.4413, 0.4445, 0.2171], ["O", 0.8012, 0.6622, 0.0435], ["O", 0.6948, 0.6864, 0.8383], ["O", 0.4392, 0.8403, 0.7087], ["O", 0.2391, 0.3023, 0.0535], ["Hf", 0.6857, 0.4119, 0.2382], ["B", 0.2603, 0.2211, 0.1381], ["O", 0.9957, 0.4116, 0.7163], ["O", 0.0617, 0.0295, 0.7828], ["O", 0.7711, 0.8415, 0.6512], ["O", 0.305, 0.5486, 0.0577], ["O", 0.3579, 0.1139, 0.8019], ["Hf", 0.9633, 0.4021, 0.2962], ["O", 0.6187, 0.2519, 0.1971], ["B", 0.2131, 0.6277, 0.0421], ["B", 0.1949, 0.8929, 0.9347], ["O", 0.1015, 0.793, 0.3527], ["Hf", 0.5308, 0.698, 0.7682], ["O", 0.392, 0.9148, 0.3671], ["Hf", 0.7261, 0.0172, 0.6658], ["O", 0.6509, 0.1416, 0.371], ["O", 0.4343, 0.186, 0.4711], ["O", 0.5156, 0.0721, 0.2459], ["O", 0.3444, 0.2152, 0.2196], ["Hf", 0.0586, 0.2459, 0.0224], ["O", 0.8549, 0.2931, 0.5923], ["O", 0.0418, 0.9857, 0.5043], ["Hf", 0.508, 0.0286, 0.4276], ["O", 0.2514, 0.3877, 0.3387], ["O", 0.167, 0.4316, 0.5585], ["O", 0.8442, 0.051, 0.5352], ["O", 0.6329, 0.1688, 0.6055], ["Hf", 0.8174, 0.4366, 0.7015], ["O", 0.8076, 0.334, 0.3524], ["O", 0.183, 0.1257, 0.1333], ["B", 0.6016, 0.1578, 0.2623], ["O", 0.6233, 0.6661, 0.6198], ["O", 0.8032, 0.7333, 0.401], ["Hf", 0.8534, 0.7186, 0.7531], ["O", 0.3694, 0.8552, 0.1555], ["O", 0.1234, 0.1904, 0.6683], ["O", 0.9489, 0.7797, 0.121], ["Hf", 0.3111, 0.4623, 0.663], ["O", 0.1865, 0.6854, 0.142], ["O", 0.4037, 0.0538, 0.0259], ["Hf", 0.1813, 0.9049, 0.4462], ["O", 0.3982, 0.0037, 0.5859]]}, "structure_after_r2scan": {"lattice_angstrom": [[11.434, 0.071, 0.187], [0.071, 11.592, -0.019], [0.187, -0.019, 11.559]], "sites_fractional": [["O", 0.9929, 0.4575, 0.4692], ["B", 0.8002, 0.623, 0.3541], ["O", 0.0944, 0.5173, 0.24], ["O", 0.3952, 0.3101, 0.7059], ["Hf", 0.3557, 0.0247, 0.1799], ["O", 0.8381, 0.5919, 0.6516], ["Hf", 0.0789, 0.5117, 0.8432], ["O", 0.9189, 0.5878, 0.8719], ["Hf", 0.4091, 0.3244, 0.357], ["O", 0.7055, 0.5501, 0.3581], ["O", 0.1462, 0.1949, 0.8747], ["Hf", 0.4462, 0.7552, 0.2866], ["O", 0.4413, 0.5685, 0.6822], ["Hf", 0.0732, 0.1277, 0.2965], ["O", 0.0897, 0.627, 0.5334], ["O", 0.1553, 0.6224, 0.9485], ["Hf", 0.0338, 0.3009, 0.5792], ["Hf", 0.4409, 0.9729, 0.8746], ["O", 0.5636, 0.0389, 0.7616], ["Hf", 0.6725, 0.7821, 0.5082], ["O", 0.8792, 0.8172, 0.9311], ["O", 0.0914, 0.9123, 0.9904], ["O", 0.813, 0.0252, 0.8058], ["O", 0.5362, 0.6934, 0.4313], ["O", 0.6552, 0.4756, 0.0747], ["Hf", 0.7103, 0.2765, 0.488], ["O", 0.2675, 0.8435, 0.5839], ["O", 0.929, 0.0452, 0.3387], ["Hf", 0.3192, 0.273, 0.8743], ["O", 0.5051, 0.6064, 0.9263], ["O", 0.533, 0.8308, 0.9119], ["Hf", 0.5554, 0.5319, 0.5124], ["O", 0.7613, 0.4072, 0.8599], ["O", 0.323, 0.6498, 0.3325], ["O", 0.5845, 0.3743, 0.3952], ["O", 0.0537, 0.249, 0.4125], ["O", 0.0259, 0.2676, 0.1961], ["B", 0.365, 0.889, 0.6272], ["Hf", 0.462, 0.1522, 0.6591], ["O", 0.6165, 0.8759, 0.3109], ["O", 0.4042, 0.4437, 0.5018], ["Hf", 0.0396, 0.6925, 0.2392], ["Hf", 0.6215, 0.7206, 0.0101], ["O", 0.4537, 0.3417, 0.9494], ["B", 0.9395, 0.0264, 0.4578], ["B", 0.1111, 0.1364, 0.7747], ["Hf", 0.2733, 0.523, 0.2392], ["O", 0.6167, 0.9438, 0.5287], ["O", 0.6856, 0.8746, 0.1021], ["O", 0.9029, 0.5872, 0.3014], ["O", 0.9981, 0.4009, 0.9682], ["B", 0.0857, 0.5106, 0.5167], ["O", 0.2842, 0.8811, 0.885], ["O", 0.941, 0.1237, 0.0074], ["Hf", 0.9414, 0.9894, 0.9066], ["B", 0.8774, 0.7514, 0.0313], ["O", 0.2194, 0.0304, 0.3178], ["O", 0.6692, 0.4206, 0.5924], ["O", 0.0253, 0.7367, 0.7016], ["B", 0.1016, 0.6624, 0.6488], ["B", 0.6562, 0.8798, 0.2073], ["O", 0.1803, 0.5972, 0.7111], ["Hf", 0.4809, 0.4767, 0.0403], ["Hf", 0.8271, 0.4869, 0.9916], ["O", 0.2301, 0.4112, 0.8183], ["O", 0.5356, 0.6745, 0.1555], ["O", 0.851, 0.4227, 0.157], ["O", 0.4468, 0.4413, 0.2176], ["O", 0.7929, 0.6646, 0.0458], ["O", 0.6915, 0.6872, 0.839], ["O", 0.4355, 0.8371, 0.7068], ["O", 0.2361, 0.3037, 0.0504], ["Hf", 0.6881, 0.4087, 0.2389], ["B", 0.2584, 0.2234, 0.1334], ["O", 0.9922, 0.4116, 0.7179], ["O", 0.0599, 0.0328, 0.7877], ["O", 0.7662, 0.8394, 0.6539], ["O", 0.3094, 0.5422, 0.0605], ["O", 0.3558, 0.1158, 0.7995], ["Hf", 0.9671, 0.4029, 0.2978], ["O", 0.6224, 0.2498, 0.1995], ["B", 0.2179, 0.6219, 0.0427], ["B", 0.1866, 0.8946, 0.9367], ["O", 0.1048, 0.7979, 0.3495], ["Hf", 0.5268, 0.6946, 0.7697], ["O", 0.3881, 0.9047, 0.3821], ["Hf", 0.7267, 0.015, 0.664], ["O", 0.6499, 0.1391, 0.3724], ["O", 0.4315, 0.1834, 0.4717], ["O", 0.5138, 0.0747, 0.2478], ["O", 0.341, 0.2199, 0.2148], ["Hf", 0.0539, 0.247, 0.0232], ["O", 0.856, 0.2905, 0.5909], ["O", 0.0542, 0.0003, 0.4883], ["Hf", 0.5043, 0.023, 0.4281], ["O", 0.2551, 0.3909, 0.3433], ["O", 0.1658, 0.4311, 0.5601], ["O", 0.8502, 0.0463, 0.5357], ["O", 0.6344, 0.1685, 0.6055], ["Hf", 0.8141, 0.4341, 0.6998], ["O", 0.8107, 0.3319, 0.3515], ["O", 0.1851, 0.1258, 0.1281], ["B", 0.6025, 0.1575, 0.266], ["O", 0.6236, 0.6618, 0.6213], ["O", 0.7977, 0.7315, 0.3998], ["Hf", 0.8531, 0.7197, 0.757], ["O", 0.3828, 0.8621, 0.163], ["O", 0.1243, 0.1908, 0.671], ["O", 0.9477, 0.7695, 0.1209], ["Hf", 0.3115, 0.4618, 0.6599], ["O", 0.1899, 0.6847, 0.1404], ["O", 0.407, 0.0587, 0.0186], ["Hf", 0.1941, 0.9044, 0.4386], ["O", 0.3962, 0.0017, 0.5881]]}, "run_times": ["r²SCAN and HSE06 on the channel in our DFT code, 2 runs (3 to 12 atoms): 24 to 45 s each on 16 vCPUs (AMD EPYC, Intel Xeon).", "melt, quench and vibrations of the glass with PET-MAD, 6 runs (114 atoms): 2,538 to 2,713 s each on 4 vCPUs (AMD EPYC).", "r²SCAN relaxation of the glass in our DFT code, 6 runs (114 atoms): 170 to 969 s each on 16 vCPUs (AMD EPYC, Intel Xeon).", "levels of the glass in our DFT code, once with HSE06 and twice with dielectric-dependent PBE0, 6 runs (114 atoms): 505 to 909 s each on 16 vCPUs (AMD EPYC, Intel Xeon).", "melt and quench of the film with PET-MAD, 16 runs (143 atoms): 2,099 to 2,759 s each on 4 vCPUs (AMD EPYC).", "relaxation of the sheet on the film with PET-MAD and D3, 16 runs (179 atoms): 391 to 828 s each on 4 vCPUs (AMD EPYC, Intel Xeon).", "r²SCAN+rVV10 relaxation of the stack in our DFT code, 16 runs (179 atoms): 109 to 521 s each on 16 vCPUs (AMD EPYC, Intel Xeon)."]}